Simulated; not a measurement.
{"formula": "RbLiYCl5", "space_group": "C2/c", "property": "band gap", "method": {"name": "HSE06, without phonons or spin–orbit coupling, but for the values that name the coupling", "program": "dft"}, "structure": {"cell": {"a": 8.616, "b": 11.894, "c": 9.748, "beta": 111.02}, "sites": [["Rb", "4e", 0, 0.3522, 0.25], ["Li", "4e", 0, 0.6877, 0.25], ["Y", "4a", 0, 0, 0], ["Cl", "4e", 0, 0.0826, 0.25], ["Cl", "8f", 0.1088, 0.1997, 0.6079], ["Cl", "8f", 0.1918, 0.4295, 0.9369]], "relaxed_in": "r²SCAN+rVV10", "starting_structure": "a calculated one from the Alexandria database"}, "values": {"band_gap_eV": 6.24, "gap_type": "direct", "valence_top_at": "Γ", "conduction_bottom_at": "Γ", "least_direct_gap_eV": 6.24, "band_gap_with_spin_orbit_eV": 6.23}, "ground_state": {"method": "r²SCAN+rVV10", "program": "dft", "energy_above_hull_meV_per_atom": 40, "band_gap_eV": 5.31, "magnetic_order": "none"}, "notes_on_the_results": {"notes": ["The gap with spin–orbit coupling is HSE06's, less the 0.01 eV that the coupling takes from the gap in r²SCAN on this structure."], "on_the_method": {"known_error": "In our tests on 19 halides to which it gave over 6 eV, HSE06 was 2 eV narrower than the measured gap on average."}}, "run_times": {"this_property": ["HSE06 single point with band energies (16 atoms, 12 k-points, bands at 4 k-points): 9 s on 16 vCPUs (AMD EPYC).", "r²SCAN single point (16 atoms, 3×3×3 k-mesh): 19 s on 4 vCPUs (Intel Xeon).", "r²SCAN single point (16 atoms, 100 k-points): 9 s on 16 vCPUs (AMD EPYC).", "r²SCAN single point with band energies (16 atoms, 3×3×3 k-mesh, bands at 55 k-points): 9 s on 16 vCPUs (AMD EPYC).", "r²SCAN single point with band energies (16 atoms, 3×3×3 k-mesh, bands at 5 k-points): 21 s on 4 vCPUs (Intel Xeon).", "r²SCAN+SOC single point with band energies (16 atoms, 3×3×3 k-mesh, with a search for the band edges over many further k-points): 16 s on 16 vCPUs (Intel Xeon).", "Together these used 14 vCPU-minutes.", "Of these, the runs added for a study of the band edges with spin–orbit coupling (methods run: r²SCAN, r²SCAN+SOC) used 12 vCPU-minutes.", "A calculation may also rest on runs that weren't added for it."]}}